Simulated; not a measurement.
{"formula": "Ti3Ir", "space_group": "Pm-3n", "property": "surface energy and work function", "of": {"face": "(1 1 0)", "termination": "half a plane of Ti, with Ti at 0.88 Å and Ir at 1.77 Å beneath it as cut"}, "method": {"name": "r²SCAN on a slab", "program": "dft", "known_error": "In our r²SCAN tests on four faces of Fe and Ni, work functions were 0.25 to 1.0 eV too low, and Fe's mean surface energy matched measurement; other magnets' are untested."}, "notes": ["The slab was started in the crystal's magnetic order, and no other was tried at the face.", "The surface stress is rough: in our test on one face of a metal, it went from 0.8 to 1.9 N/m with the mesh and the thickness.", "The moments are sizes, for each element's outermost atoms, however deep those lie. Each is within a sphere whose radius is about 0.4 of its atom's shortest bond, so a change in that bond at the face changes the value by that alone.", "The cut leaves half of one plane on each side, and a face that ends in a whole plane can have very different values.", "The cut breaks 42.4 Ti–Ti (2.50 to 3.06 Å) and 22.6 Ti–Ir (2.80 Å) bonds per nm², for the two new faces together.", "The slab is bare and stoichiometric. A learned potential (PET-OMat) chose its cut and starting positions, from which r²SCAN relaxed it. A reconstruction may have been missed, and no other thickness was tried.", "The values leave out spin–orbit coupling."], "caution": "The crystal's structure or ground state is in some doubt; see the notes after the results.", "structure": {"cell": {"a": 5.004}, "sites": [["Ti", "6c", 0.25, 0, 0.5], ["Ir", "2a", 0, 0, 0]], "relaxed_in": "r²SCAN", "starting_structure": "a measured one from the Crystallography Open Database", "slab": {"atoms": 48, "thickness_A": 10.6, "surface_cell": {"a": 7.08, "b": 10.01, "gamma": 90.0}}}, "values": {"surface_energy_J_per_m2": 2.18, "work_function_eV": 3.34, "tensile_surface_stress_averaged_over_directions_N_per_m": 1.2, "outer_atoms_move_out_from_slab_middle_A": {"Ti": -0.4}, "moment_within_spheres_of_topmost_atoms_μB": {"Ti": 0.06}, "their_moment_within_spheres_in_the_crystal_μB": {"Ti": 0.34}}, "ground_state": {"method": "r²SCAN", "program": "dft", "energy_above_hull_meV_per_atom": 0, "magnetic_order": "ferrimagnetic", "kind_of_order_is_decided_in_this_method": false}, "notes_on_the_results": {"notes": ["Another cut of this face gives 2.24 J/m², as the mean of its two sides.", "The remaining notes are on the crystal's structure and ground state.", "The magnetic order is undecided, since the lowest states are too close to rank with confidence. DFT often gives a metal weak moments that the real one lacks, so this one's may not be real."]}, "run_times": {"this_property": ["The learned potential PET-OMat, first guess at the structure, which DFT may not use (8 atoms): 7 s on 4 vCPUs (Intel Xeon).", "The learned potential PET-OMat, screening and relaxations of candidate slabs, 4 runs (at most 96 atoms): from 44 s (1 face) to 90 s (8 faces) on 16 vCPUs, summing to 3.8 min.", "r²SCAN relaxation in a fixed cell, 4 runs (spin-polarised, cell with vacuum): from 4.4 min (24 atoms, 48 k-points, 5 steps) to 46 min (48 atoms, 32 k-points, 6 steps) on 16 vCPUs, summing to 1.8 h.", "r²SCAN relaxation in a fixed cell (32 atoms, 36 k-points, spin-polarised, cell with vacuum, 6 steps): 2.2 h on 32 vCPUs (Intel Xeon).", "r²SCAN single point, 10 runs (spin-polarised): from 46 s (8 atoms, 1,573 k-points) to 19 min (32 atoms, 64 k-points, cell with vacuum) on 16 vCPUs, summing to 50 min.", "r²SCAN relaxation in a fixed cell, with its SCF unconverged, 3 runs (spin-polarised, cell with vacuum): from 35 min (32 atoms, 36 k-points) to 1.8 h (64 atoms, 18 k-points) on 16 vCPUs (Intel Xeon), summing to 3.2 h.", "r²SCAN relaxation in a fixed cell, out of memory (64 atoms, 18 k-points, spin-polarised, cell with vacuum): 2 s on 32 vCPUs (AMD EPYC).", "Together these used 163 vCPU-hours.", "These runs were for 6 cuts of its faces together."]}}